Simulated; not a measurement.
{"formula": "FeCo3Ga2", "space_group": "P4/mmm", "property": "electric field gradients and quadrupole couplings", "method": {"name": "r²SCAN", "program": "dft", "known_error": "In our tests on 74 crystals, none a known magnet or with a U, 83 quadrupole couplings lay typically 10% from the measured ones, but small ones can be far off, and in four salts with nearly degenerate d orbitals Fe's Mössbauer splittings were mostly 1.6 to 3 times too large."}, "notes": ["The gradients are for atoms at rest. Vzz is the tensor's principal value of largest size. A coupling is the size of eQVzz/h, for the isotope's tabulated quadrupole moment Q (Stone, IAEA, INDC(NDS)-0833, 2021). A site's number counts its element's sites in the structure's order.", "The gradients are those of the magnetic state, whose order, uneven filling of the orbitals or slight distortion can give a site a gradient or an asymmetry that the structure's symmetry forbids. Where it makes a site's atoms differ, the largest is given. An NQR line leaves out the hyperfine field of that order, which would split it.", "The remaining notes are on the crystal's structure and ground state.", "r²SCAN puts the magnetic metals Cr, Fe and Co too low in energy beside many of their compounds, so one that has been made can seem unstable, most of all where that element is among its competing phases.", "r²SCAN can give a metal moments that are too large, or that the real one lacks, and can choose the wrong order."], "caution": "Some of these results are doubtful; see the notes after them.", "values": {"sites": {"Fe": {"Vzz_1e21_V_per_m2": 1.61, "asymmetry": 0.0}, "Co1": {"Vzz_1e21_V_per_m2": -2.46, "asymmetry": 0.0, "isotope": "59Co", "quadrupole_coupling_size_MHz": 25.0, "highest_NQR_line_MHz": 5.35}, "Co2": {"Vzz_1e21_V_per_m2": -1.61, "asymmetry": 0.0, "isotope": "59Co", "quadrupole_coupling_size_MHz": 16.3, "highest_NQR_line_MHz": 3.49}, "Ga": {"Vzz_1e21_V_per_m2": -0.64, "asymmetry": 0.0, "Vzz_axis": "along c", "isotope": "69Ga", "quadrupole_coupling_size_MHz": 2.66, "highest_NQR_line_MHz": 1.33}}}, "structure": {"cell": {"a": 2.873, "c": 8.456}, "sites": [["Fe", "1a", 0, 0, 0], ["Co", "1d", 0.5, 0.5, 0.5], ["Co", "2h", 0.5, 0.5, 0.1613], ["Ga", "2g", 0, 0, 0.3319]], "relaxed_in": "r²SCAN", "starting_structure": "a calculated one from the Alexandria database"}, "ground_state": {"method": "r²SCAN", "program": "dft", "energy_above_hull_meV_per_atom": 25, "magnetic_order": "ferrimagnetic"}, "notes_on_the_results": {"notes": ["By Löwdin's projections, Ga's p orbital along the axis of Vzz holds 0.91 electrons, and the two across it 0.84 each on average. These counts move charge from anions to cations, so they compare only between sites with like neighbours, and to about 0.03 electron. In our tests an imbalance of under 0.2 electron followed the gradient poorly.", "At Fe, Co1 and Co2, a coarser mesh of k-points may change the gradient by up to a quarter, or by 0.04 × 10²¹ V/m² where it is small.", "The remaining notes are on the crystal's structure and ground state.", "Another structure of this formula, one built by analogy with a form of TiCo₃Ga₂, in space group P-3m1, lies 18 meV per atom below the crystal."]}, "run_times": {"this_property": ["r²SCAN single point with electric field gradients, 2 runs (6 atoms, spin-polarised): 38 s (2,560 k-points) and 57 s (5,488 k-points) on 16 vCPUs (AMD EPYC).", "r²SCAN single point (6 atoms, 1,152 k-points, spin-polarised): 81 s on 4 vCPUs (AMD EPYC).", "Together these used 31 vCPU-minutes."]}}